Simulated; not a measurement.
{"formula": "SiC", "space_group": "P6_3mc", "property": "point defect", "of": {"defect": "Cr on Si's site", "site": ["Si", "2b", "1/3", "2/3", 0.2501]}, "method": {"name": "HSE06 supercell at one k-point, with the atoms relaxed from where r²SCAN left them after a search in PBEsol, and corrected for its size, with r²SCAN's changes of energy in a larger supercell of 184 atoms", "program": "VASP 6.6.1, with our DFT code for the band gap and the permittivities, and pydefect 0.10.1 for the correction", "known_error": "Twelve levels of V to Ni in five semiconductors, none an oxide or halide, lay 0.2 eV too near the valence band on average and up to 0.75; those tests had no larger supercell and no relaxation in the hybrid. This method failed a later check on 3d metals on a host atom's site, though it would have passed without the cases in Ge. It missed 10 of 29 measured levels, and we allowed at most a fifth. With each missed one put at a band edge, it was off by 22% of the gap on average, and a guess of mid-gap by 22%. That leaves out 16 more, which it hadn't settled or hadn't been run for. Of the 14 in hosts other than Ge it missed 1, and was off by 9%, against that guess's 22%."}, "notes": ["Only the nearest neighbours are listed, so longer bonds may be left out. An element's sites are numbered in the order in which the structure lists them.", "The remaining notes are on the crystal's structure and ground state.", "A crystal with this formula and space group has been made, but this one began from another, predicted structure, and needn't have the same arrangement of atoms.", "The gap in r²SCAN is typically 20 to 30% too narrow, by our tests."], "caution": "Some of these results are doubtful; see the notes after them.", "structure": {"cell": {"a": 3.078, "c": 10.076}, "sites": [["Si", "2a", 0, 0, 0], ["Si", "2b", "1/3", "2/3", 0.2501], ["C", "2a", 0, 0, 0.1874], ["C", "2b", "1/3", "2/3", 0.4381]], "relaxed_in": "r²SCAN", "starting_structure": "a calculated one from the Alexandria database"}, "values": {"host_band_gap_eV": 3.14, "stable_charges": [1, 0, -1, -2], "transition_levels": [{"charges": "+1/0", "above_valence_band_eV": 0.08, "below_conduction_band_eV": 3.06}, {"charges": "0/-1", "above_valence_band_eV": 2.38, "below_conduction_band_eV": 0.76}, {"charges": "-1/-2", "above_valence_band_eV": 3.07, "below_conduction_band_eV": 0.08}], "capture_of_a_carrier": {"charge_before": -1, "captures": "hole", "zero_phonon_line_eV": 2.38, "relaxation_energy_eV": 0.38, "mean_phonon_energy_meV": 90, "huang_rhys_factor": 4.2, "classical_barrier_to_nonradiative_capture_eV": 2.67, "emission_peak_if_radiative_eV": 2.01, "emission_width_at_300_K_eV": 0.45}}, "measured": ["Measured on SiC (4H, P63mc): defect level below the conduction band 0.18 eV (for Cr, donor).", "Measured on SiC (4H, P63mc): defect level below the conduction band 0.15 eV (for Cr, acceptor).", "Measured on SiC (4H, P63mc): defect level below the conduction band 0.15 eV (for Cr, acceptor, hexagonal site, DLTS and radiotracer).", "Measured on SiC (4H, P63mc): defect level below the conduction band 0.15 eV (for Cr, double acceptor, (-/2-) charge transition, hexagonal site, 51Cr implanted, DLTS).", "Measured on SiC (4H, P63mc): defect level below the conduction band 0.18 eV (for Cr, double acceptor, (-/2-) charge transition, quasicubic site, 51Cr implanted, DLTS).", "Measured on SiC (4H, P63mc): defect level below the conduction band 0.74 eV (for Cr, donor).", "Measured on SiC (4H, P63mc): defect level below the conduction band 0.74 eV (for Cr, acceptor, Cr3 centre, DLTS and radiotracer).", "Measured on SiC (4H, P63mc): defect level below the conduction band 0.18 eV (for Cr, acceptor).", "Measured on SiC (4H, P63mc): defect level below the conduction band 0.15 eV (for Cr, donor).", "Measured on SiC (4H, P63mc): defect level below the conduction band 0.74 eV (for Cr, acceptor)."], "ground_state": {"method": "r²SCAN", "program": "our DFT code", "energy_above_hull_meV_per_atom": 0, "magnetic_order": "none"}, "notes_on_the_results": {"notes": ["Charges from +2 to −4 were calculated, in a supercell of 96 atoms whose images lie 10.1 Å apart. There, at one mean-value k-point, away from Γ, VASP relaxed 72 defect structures with PBEsol, and then, with r²SCAN, the best at each charge that the defect held. A relaxation stops, often at its first step in the second functional, once it is predicted to gain under 4 meV more in the first or 8 meV in the second, and that gain is counted. One that runs out of steps may have up to 50 meV left. The size correction (after Kumagai and Oba) uses a static permittivity of 9.8 to 10.4 by axis. Each of two sites of Si had its own search through the charges. The numbers here are for the site Si2, on which the defect costs least in r²SCAN, to within 0.05 eV, at a charge of 0.", "VASP then relaxed the perfect cell and seven of the defect's structures in HSE06, on the same lattice. The perfect cell's atoms hardly moved. The valence-band top is the perfect cell's highest level, moved by r²SCAN's step from its k-point to the true top, and the gap of 3.1 eV is HSE06's by our DFT code.", "With r²SCAN, VASP also relaxed the states that are stable or nearly so in a larger supercell, of 184 atoms whose images lie 13.0 Å apart, and corrected them likewise. That changed their energies by −0.04 eV at +2, −0.03 eV at +1, −0.03 eV at 0, −0.04 eV at −1 and −0.03 eV at −2. HSE06 wasn't run in that cell, and its energies at those charges are given the same changes.", "As the Fermi level rises through the gap, the defect's charge goes from +1 to 0, then −1, then −2. (+1/0) lies 0.08 eV above the valence-band top and 3.06 eV below the conduction-band bottom. (0/−1) lies 2.38 eV above the valence-band top and 0.76 eV below the conduction-band bottom. (−1/−2) lies 3.07 eV above the valence-band top and 0.08 eV below the conduction-band bottom.", "Counting from the valence-band top, the study from r²SCAN's energies, in the same gap, has (+2/+1) at 0.09 eV; (+1/0) at 0.51 eV; (0/−1) at 2.68 eV.", "At a charge of +1, with one unpaired electron and 81% of the atoms' spin on one Cr, it has 4 C at 1.89 Å, where Si had 4 C at 1.89 Å. At a charge of 0, with two unpaired electrons and 86% of the atoms' spin on one Cr, it has 4 C at 1.94 Å, where Si had 4 C at 1.89 Å. At a charge of −1, with three unpaired electrons and 89% of the atoms' spin on one Cr, it has 4 C at 1.99 to 2.02 Å, where Si had 4 C at 1.89 Å. At a charge of −2, with four unpaired electrons and 89% of the atoms' spin on one Cr, it has 4 C at 2.03 to 2.08 Å, where Si had 4 C at 1.89 Å.", "In HSE06 some of the charge is in a band at a charge of −4, so that state is left out.", "The defect's own relaxation in HSE06 gained 0.02 eV at +2, 0.00 eV at +1, 0.00 eV at 0, 0.01 eV at −1, 0.01 eV at −2 and 0.02 eV at −3.", "At a charge of −1 the defect can capture a hole from the valence-band top, which frees 2.38 eV. The atoms then move, by 0.7 amu^½ Å in mass-weighted distance, and give 0.38 eV to phonons, so the emission peaks at 2.01 eV. Of that relaxation, 0.10 eV is the correction for the cell's size, mostly for the ions' polarisation beyond it. The motion and its forces are only those within the cell. By the forces that set off that motion, the phonons' mean energy is 90 meV, and so the Huang–Rhys factor is 4.2. That makes the band 0.43 eV wide at half its height in the cold, and 0.45 eV at 300 K. The two states' parabolas cross 2.7 eV up, which is the classical barrier to capture without light. Any error in HSE06's gap passes into these energies. Stiff modes rule the phonons' mean energy, so the Huang–Rhys factor is a lower bound. This isn't the light of a transition within Cr's own d or f shells, which wasn't calculated. In our one test, HSE06 put the emission of C in GaN 0.6 eV too low.", "Where Cr has a partly filled d or f shell, its levels are less sure, since its starting structures and spins are r²SCAN's, and a hybrid too can misplace such a shell. That near the conduction-band bottom, and at so high a charge, (−1/−2) may not lie in the gap at all, given the error of the correction for the cell's size.", "The levels on the other site are only for information, and are from r²SCAN's energies in the first supercell, counted from HSE06's valence-band top. On Si1 it costs 0.03 eV less in mid-gap, and has (+2/+1) at 0.03 eV; (+1/0) at 0.48 eV; (0/−1) at 2.66 eV.", "The level (+1/0) lies so near the valence-band top that the charge +1 may not be stable. HSE06 often makes so wide a gap too narrow, by a few tenths of an eV or, in the widest, by over 2 eV, so levels may lie further from one edge or both than is given, and one just inside the true gap may be missed.", "The remaining notes are on the crystal's structure and ground state.", "Another structure of this formula is level with the crystal within the error of its estimate. The estimate rests on a stored DFT result in VASP's r²SCAN, shifted by a fit to the scale of our DFT code's r²SCAN. Only the shift depends on a structure that a learned potential relaxed."]}, "run_times": {"this_property": ["Our DFT code, r²SCAN single point (8 atoms, 192 k-points): 10 s on 4 vCPUs (Intel Xeon).", "Our DFT code, HSE06 single point with band energies (8 atoms, 192 k-points, bands at 2 k-points): 10 s on 16 vCPUs (Intel Xeon).", "Our DFT code, r²SCAN single point with band energies (8 atoms, 300 k-points, bands at 4 k-points): 7 s on 4 vCPUs (Intel Xeon).", "Our DFT code, r²SCAN DFPT Γ-point phonons, permittivity and Born charges with their ground state (8 atoms, 192 k-points, 192-point k-mesh for the density and further k-points of its own for the field's response): 13 s on 16 vCPUs (Intel Xeon).", "pydefect, finite-size charge corrections, 81 runs: 2 to 3 s each on 4 vCPUs, summing to 3.1 min.", "Its runs, timed or not, include those on the perfect crystal, and the semilocal search for the defect's structures."]}}